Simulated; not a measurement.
{"formula": "SrMg2Ag4", "space_group": "I4/mmm", "property": "relaxed structure and formation energy", "method": {"name": "r²SCAN", "program": "dft", "known_error": "On alloys and other crystals with few anions or none in our tests, it missed measured formation enthalpies by 0.05 eV per atom and volumes by 1.5% on average. Its competing phases and elements may have used one too. Put on one zero, their energies agreed within 0.13 meV per atom in nine of ten, but about one magnetic run in fifty ended in another state."}, "notes": ["A learned potential took the relaxation's first steps, and DFT finished it. No distortion of lower symmetry was looked for, except any that an order of spins or orbitals brings, so the crystal may be unstable against one.", "The hull is built from a list of measured and predicted phases of these elements, in the same method. Most of those were relaxed by a learned potential and then loosely by DFT, which in a few left the potential's cell as it was.", "In our tests the cohesive energies of 22 transition metals missed by 0.4 eV per atom on average, and a compound carries its elements' errors in proportion.", "The states at the Fermi level are averaged over about 0.1 eV.", "The formation energy is relative to fcc Sr (ferromagnetic in r²SCAN, unlike the real metal; the moments lower it by about 8 meV per atom), hcp Mg and fcc Ag.", "Our list of phases has no other structure of this formula, so none was compared."], "values": {"formation_energy_eV_per_atom": -0.227, "energy_above_hull_meV_per_atom": 17, "cohesive_energy_eV_per_atom": 2.61, "band_gap_eV": 0.0, "states_at_fermi_level_per_eV_per_atom": 0.38, "unenhanced_sommerfeld_coefficient_mJ_per_K2_per_mol_of_atoms": 0.89, "density_g_per_cm3": 6.33, "volume_Å3_per_atom": 21.27, "magnetic_order": "none", "dimensions_of_bonding": 3, "is_polar": false, "nearest_neighbours_Å": {"Ag–Ag": 2.8, "Mg–Mg": 2.85, "Sr–Ag": 3.13}, "neighbours": {"Sr": "12 Ag (4 at 3.13 and 8 at 3.47 Å)", "Mg": "2 Mg at 2.85 Å and 8 Ag at 2.98 Å", "Ag": "4 Ag (2 at 2.80 and 2 at 3.08 Å), 4 Mg at 2.98 Å and 3 Sr (1 at 3.13 and 2 at 3.47 Å)"}, "shortest_distances_of_other_pairs_Å": {"Sr–Mg": 3.88}, "lowest_mixture_of_other_formulas": [{"formula": "MgAg", "space_group": "Pm-3m", "share_of_atoms": 0.571, "formation_energy_eV_per_atom": -0.211, "structure_is_from": "the Materials Project"}, {"formula": "SrAg2", "space_group": "Imma", "share_of_atoms": 0.429, "formation_energy_eV_per_atom": -0.287, "structure_is_from": "the Materials Project"}], "energy_above_that_mixture_meV_per_atom": 17}, "structure": {"cell": {"a": 7.226, "c": 5.704}, "sites": [["Sr", "2a", 0, 0, 0], ["Mg", "4d", 0, 0.5, 0.25], ["Ag", "8h", 0.3064, 0.3064, 0]], "relaxed_in": "r²SCAN", "before_relaxation": {"source": "a calculated one from the Alexandria database", "space_group": "I4/mmm", "cell": {"a": 7.287, "c": 5.758}, "sites": [["Sr", "2a", 0, 0, 0], ["Mg", "4d", 0, 0.5, 0.25], ["Ag", "8h", 0.3059, 0.3059, 0]]}}, "notes_on_the_results": {"notes": ["The relaxed crystal is itself among the listed phases, one from Alexandria.", "No lower state came from starting with parallel spins."]}, "run_times": {"relaxation_and_ground_state": ["The learned potential PET-MAD, first guess at the structure, which DFT may not use (7 atoms): 15 s on 4 vCPUs (Intel Xeon).", "r²SCAN single point, 5 runs (7 atoms): from 6 s (6×6×6 k-mesh, light settings) to 15 s (9×9×9 k-mesh) on 4 vCPUs (AMD EPYC), summing to 54 s.", "r²SCAN relaxation (7 atoms, 256 k-points, 5 steps): 15 s on 4 vCPUs (AMD EPYC).", "r²SCAN single point with band energies (7 atoms, 7×7×7 k-mesh, bands at 149 k-points): 19 s on 4 vCPUs (AMD EPYC).", "Together these used 6.9 vCPU-minutes."]}}